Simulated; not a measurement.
{"formula": "MnS", "space_group": "Fm-3m", "property": "the gap and the moments in a hybrid functional", "method": {"name": "a hybrid functional, starting from the crystal as relaxed in r²SCAN", "program": "dft", "settings": {"hybrid": "r2SCANh"}, "run_in": "r²SCANh", "as_run": ["The DFT code calculated the crystal as relaxed in r²SCAN, with no atom moved and in its magnetic order, in r²SCANh, which has 10% exact exchange at every range, with the rest of exchange and correlation from r²SCAN."], "in_general": "Bands and any moments are made self-consistent in the hybrid from the ground state's magnetic order, with atoms held and without spin–orbit coupling. The less a crystal screens, the more exact exchange it needs. In our tests against 125 nonmagnetic solids' measured gaps, HSE06 was mostly nearer where PBE0 gave under 5 eV, which averaged 0.5 too wide. PBE0 was nearer above. Beyond 6.5 eV both fell short. The DFT code gives the levels and the moments, and our own scripts find the band edges among them."}, "notes": ["The DFT code calculated the crystal as relaxed in r²SCAN, with no atom moved and in its magnetic order, in r²SCANh, which has 10% exact exchange at every range, with the rest of exchange and correlation from r²SCAN."], "values": {"band_gap_by_r²SCANh_in_eV": 2.71}, "structure": {"cell": {"a": 5.169}, "sites": [["Mn", "4a", 0, 0, 0], ["S", "4b", 0.5, 0.5, 0.5]], "relaxed_in": "r²SCAN", "starting_structure": "a measured one from the Crystallography Open Database"}, "notes_on_the_results": {"notes": ["Band gap (r²SCANh): 2.71 eV, indirect. The least direct gap is 3.24 eV. That is in the zone of the magnetic cell, which is twice as large as the crystal's primitive cell and folds its bands. r²SCAN's own gap is 1.71 eV, and its least direct gap is 2.15 eV.", "Moments in r²SCANh: Mn 4.38 (4.30 before) μB, with a net moment of 0.00 μB per formula unit."]}, "run_times": {"this_calculation": ["r²SCANh single point with band energies (4 atoms, 108 k-points, bands at 3 k-points, spin-polarised): 25 s on 16 vCPUs (AMD EPYC)."]}}